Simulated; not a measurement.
{"material": "amorphous Ta₅₈Y₃₄Zr₈ oxide", "family": "amorphous high-κ oxides", "design": {"base": "Ta", "second": "Zr", "second_percent": 8, "third": "Y", "third_percent": 34, "fourth": null, "fourth_percent": 0, "nitrogen": 0}, "nominal_atomic_percent": {"O": 67.95, "Ta": 18.59, "Y": 10.9, "Zr": 2.56}, "method": "One cell of this glass, which learned potentials quenched from the melt and DFT then relaxed. One cell's values scatter about the glass's. Springs kept the hot anions from pairing. So fast a quench leaves more disorder than a real glass has, and the composition may really crystallise or unmix. VASP then calculated the cells in r²SCAN+rVV10 at one k-point, without spin. A cell counts as relaxed if no force is over 0.15 eV/Å. A learned potential proposes how the ions follow a strain or a field, and directions in which it slides are pinned. That can leave one cell's modulus a fifth too high. The moduli are Voigt's averages, an upper bound. Neighbours are counted within 1.32 times the cation's usual distance to its three nearest anions, and their means are over the cations. The mean bond length averages each kind of bond's median. The formation energy is from the elements' crystals and molecules, whose runs had their own cutoff and k-meshes, with no correction. The electrons' responses are plain r²SCAN's. The spectrum is of independent electrons on a finer mesh, with the empty bands raised by HSE06's shift. Tauc's line is fitted where α is 30,000 to 200,000 per cm, and no gap is given where it ends well below the cells' lowest transitions. The index is at 633 nm, from ε∞ in a finite field, with that spectrum's dispersion.", "check_against_measurements": {"summary": "Against measurements on dense films and bulk glasses of oxides and oxynitrides, this method's mean error, and its root-mean-square error in a change, were: density 1% low and 5% (45 cases); Young's modulus 18% low and 21% (29 cases); index 1% high and 3% (34 cases); dielectric constant κ 3% low and 37% (76 cases); Tauc gap 13% low and 23% (31 cases, and 1 with no value). Over amorphous materials of all sorts, they were 1% high and 2% for 50 bond lengths, and 1% high and 13% for 53 coordination numbers. No formation energy or thermal conductivity was compared.", "properties": {"density": {"bar": "met", "least_change_taken_as_resolved": "12%"}, "Young's modulus": {"bar": "missed, with an error in a change of 21% (23% among films), against a bar of 11% and 64% for predicting no change", "least_change_taken_as_resolved": "26%"}, "refractive index": {"bar": "missed, with an error in a change of 4.1% among films, against a bar of 3.5% and 19% for predicting no change", "least_change_taken_as_resolved": "7%"}, "dielectric constant κ": {"bar": "missed, with an error in a change of 37% (45% among films), against a bar of 15% and 90% for predicting no change", "least_change_taken_as_resolved": "57%"}, "Tauc gap": {"bar": "missed, with an error in a change of 23%, against a bar of 9% and 39% for predicting no change", "least_change_taken_as_resolved": "26%"}, "mean bond length": {"bar": "missed, with an error in a change of 2.7% among films, against a bar of 2% and 22% for predicting no change", "least_change_taken_as_resolved": "4%"}, "mean coordination number": {"bar": "missed, with an error in a change of 13% (15% among films), against a bar of 10% and 69% for predicting no change", "least_change_taken_as_resolved": "17%"}}}, "atoms_in_the_cell": {"O": 70, "Ta": 19, "Y": 11, "Zr": 3}, "density_g_per_cm3": 7.091, "youngs_modulus_gpa": 130.868, "mean_coordination": 6.273, "mean_bond_length_angstrom": 2.104, "formation_energy_ev_per_atom": -3.378, "bulk_modulus_gpa": 111.923, "shear_modulus_gpa": 50.136, "failures": [], "structure_from_the_learned_potential": {"cubic_cell_side_angstrom": 11.101, "positions_angstrom": {"O": [[3.953, 3.227, 10.747], [6.009, 6.882, 6.915], [5.319, 7.781, 9.553], [7.731, 8.655, 8.349], [1.561, 10.192, 7.155], [8.753, 7.125, 4.447], [2.712, 3.517, 8.511], [10.98, 2.338, 4.632], [9.227, 9.198, 10.775], [5.113, 3.196, 7.249], [8.689, 4.629, 4.006], [7.383, 0.35, 7.717], [9.963, 6.958, 1.074], [7.319, 3.617, 5.948], [9.02, 3.895, 10.97], [3.214, 6.45, 2.486], [7.736, 6.251, 1.997], [6.436, 2.846, 0.961], [1.456, 0.523, 3.022], [3.638, 5.598, 9.708], [1.502, 4.442, 4.281], [0.562, 1.548, 7.274], [8.662, 9.383, 5.736], [2.808, 6.859, 4.989], [8.553, 1.211, 10.158], [7.101, 10.945, 3.95], [3.409, 4.239, 5.859], [10.214, 10.631, 8.413], [5.21, 6.048, 4.464], [2.64, 1.782, 5.603], [8.431, 3.031, 8.256], [2.9, 4.05, 2.215], [8.653, 2.132, 3.236], [3.589, 7.824, 7.43], [8.431, 1.436, 5.885], [10.274, 6.814, 9.306], [7.531, 0.262, 1.297], [5.725, 9.739, 6.082], [5.813, 1.277, 5.95], [6.058, 2.329, 9.302], [0.889, 9.289, 1.657], [0.497, 9.064, 4.913], [8.929, 9.079, 2.502], [8.304, 5.991, 7.537], [4.428, 1.124, 3.738], [2.061, 1.664, 0.853], [10.037, 4.074, 6.307], [9.97, 10.778, 4.05], [10.274, 0.696, 1.5], [10.614, 4.526, 2.247], [7.734, 6.82, 10.438], [4.078, 9.244, 2.161], [6.119, 5.053, 9.228], [0.456, 6.096, 6.816], [5.014, 5.438, 0.929], [6.534, 8.5, 1.106], [10.975, 7.205, 3.424], [1.58, 4.269, 0.027], [4.958, 0.684, 0.633], [2.547, 0.997, 9.29], [3.358, 9.392, 4.771], [0.213, 1.88, 10.024], [3.211, 9.218, 10.119], [10.862, 4.062, 8.768], [2.291, 7.025, 0.158], [5.854, 8.441, 4.039], [0.792, 10.452, 10.46], [6.544, 10.634, 10.047], [4.685, 3.598, 3.863], [1.463, 7.783, 8.814]], "Ta": [[6.936, 2.28, 7.324], [0.873, 0.024, 1.222], [4.344, 2.45, 5.374], [6.861, 7.064, 8.662], [9.637, 5.95, 2.814], [10.159, 5.632, 7.951], [8.345, 8.007, 0.826], [0.931, 0.167, 8.518], [2.018, 2.614, 10.153], [9.627, 2.797, 9.693], [3.079, 5.367, 0.631], [7.294, 10.674, 5.875], [3.273, 5.086, 4.094], [4.613, 3.886, 9.035], [8.694, 0.383, 2.753], [6.634, 1.251, 10.972], [9.17, 3.011, 5.022], [3.276, 7.569, 9.311], [9.792, 8.75, 4.224]], "Y": [[0.333, 8.158, 10.694], [4.433, 2.413, 1.891], [4.967, 9.657, 0.058], [1.212, 3.578, 6.435], [5.479, 7.086, 2.427], [0.917, 2.999, 2.677], [7.083, 4.863, 0.262], [2.078, 8.274, 3.199], [7.324, 5.752, 5.47], [0.876, 0.299, 5.19], [1.542, 8.002, 6.622]], "Zr": [[4.865, 10.222, 3.739], [4.688, 7.787, 5.638], [8.447, 10.34, 9.2]]}}, "structure_relaxed_by_dft": {"cubic_cell_side_angstrom": 11.08, "positions_angstrom": {"O": [[3.928, 3.231, 10.732], [5.996, 6.882, 6.899], [5.294, 7.758, 9.523], [7.719, 8.64, 8.327], [1.605, 10.172, 7.127], [8.748, 7.108, 4.419], [2.717, 3.508, 8.486], [10.953, 2.32, 4.634], [9.214, 9.174, 10.753], [5.116, 3.209, 7.224], [8.667, 4.623, 3.991], [7.37, 0.352, 7.719], [9.936, 6.945, 1.083], [7.305, 3.612, 5.919], [9.04, 3.918, 10.928], [3.209, 6.442, 2.459], [7.716, 6.245, 1.996], [6.445, 2.845, 0.952], [1.461, 0.496, 3.02], [3.636, 5.586, 9.682], [1.483, 4.432, 4.287], [0.558, 1.539, 7.292], [8.637, 9.348, 5.736], [2.788, 6.866, 4.955], [8.534, 1.213, 10.142], [7.081, 10.918, 3.96], [3.403, 4.245, 5.859], [10.216, 10.569, 8.389], [5.193, 6.052, 4.465], [2.627, 1.787, 5.588], [8.428, 3.052, 8.245], [2.888, 4.053, 2.219], [8.608, 2.113, 3.237], [3.566, 7.77, 7.404], [8.392, 1.438, 5.89], [10.287, 6.693, 9.326], [7.502, 0.255, 1.288], [5.696, 9.703, 6.105], [5.797, 1.262, 5.956], [6.042, 2.334, 9.278], [0.866, 9.27, 1.637], [0.511, 9.064, 4.902], [8.903, 9.093, 2.499], [8.294, 5.988, 7.528], [4.435, 1.158, 3.732], [2.065, 1.68, 0.859], [10.008, 4.071, 6.296], [9.943, 10.764, 4.074], [10.25, 0.693, 1.527], [10.617, 4.512, 2.255], [7.725, 6.824, 10.421], [4.035, 9.253, 2.137], [6.132, 5.05, 9.196], [0.452, 6.078, 6.808], [5.018, 5.408, 0.919], [6.501, 8.484, 1.104], [10.974, 7.206, 3.416], [1.571, 4.283, 0.021], [4.939, 0.701, 0.629], [2.552, 1.006, 9.271], [3.347, 9.41, 4.761], [0.207, 1.832, 10.079], [3.193, 9.228, 10.08], [10.923, 3.978, 8.729], [2.299, 7.024, 0.134], [5.828, 8.448, 4.012], [0.801, 10.412, 10.434], [6.525, 10.61, 10.014], [4.687, 3.625, 3.859], [1.431, 7.803, 8.784]], "Ta": [[6.934, 2.279, 7.308], [0.879, 0.035, 1.204], [4.338, 2.453, 5.364], [6.848, 7.033, 8.644], [9.637, 5.945, 2.812], [10.145, 5.553, 7.929], [8.314, 7.999, 0.837], [0.96, 0.139, 8.51], [1.993, 2.63, 10.123], [9.632, 2.778, 9.677], [3.079, 5.358, 0.632], [7.262, 10.644, 5.888], [3.249, 5.086, 4.092], [4.607, 3.888, 9.016], [8.664, 0.354, 2.751], [6.622, 1.248, 10.935], [9.139, 3.001, 4.998], [3.252, 7.565, 9.292], [9.782, 8.749, 4.223]], "Y": [[0.314, 8.132, 10.674], [4.441, 2.442, 1.883], [4.942, 9.65, 0.053], [1.206, 3.564, 6.437], [5.473, 7.057, 2.431], [0.921, 2.965, 2.696], [7.092, 4.852, 0.266], [2.081, 8.293, 3.172], [7.312, 5.75, 5.461], [0.886, 0.292, 5.188], [1.526, 7.979, 6.6]], "Zr": [[4.844, 10.222, 3.709], [4.674, 7.79, 5.629], [8.441, 10.308, 9.18]]}}, "run_times": ["melt and quench on the learned potential PET-MAD-S 1.6 (with VASP's single points, to correct its pressure), 6 runs (100 to 103 atoms): 3,858 to 5,654 s each on 4 vCPUs (AMD EPYC, Intel Xeon).", "r²SCAN+rVV10 relaxation in VASP, 6 runs (100 to 103 atoms): 362 to 1,692 s each on 16 vCPUs (AMD EPYC, Intel Xeon).", "r²SCAN response to a field in VASP, 4 runs (100 to 103 atoms): 1,050 to 1,926 s each on 16 vCPUs (AMD EPYC, Intel Xeon).", "r²SCAN+rVV10 force constants in VASP, 4 runs (100 to 103 atoms): 564 to 855 s each on 16 vCPUs (AMD EPYC, Intel Xeon).", "r²SCAN+rVV10 elastic constants in VASP, 5 runs (100 to 103 atoms): 796 to 1,437 s each on 16 vCPUs (AMD EPYC, Intel Xeon).", "HSE06 levels in VASP, 4 runs (100 to 103 atoms): 314 to 506 s each on 16 vCPUs (AMD EPYC, Intel Xeon).", "r²SCAN optical spectrum in VASP, 4 runs (100 to 103 atoms): 748 to 1,110 s each on 16 vCPUs (AMD EPYC, Intel Xeon).", "r²SCAN+rVV10 elastic constants in VASP, with no result: 1,263 s on 16 vCPUs (AMD EPYC)."]}